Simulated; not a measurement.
{"formula": "MnC4N6", "space_group": "Pnnm", "property": "effective masses", "method": {"name": "r²SCAN without spin–orbit coupling or phonons, as the bare bands' conductivity masses, averaged over each edge's carriers at 300 K", "program": "The DFT code and BoltzTraP2 26.3.1", "known_error": "We have no test on magnets or on bands as narrow as its holes', whose masses depend strongly on the functional, and whose real carriers often hop as small polarons."}, "notes": ["A carrier's mass is the harmonic mean over directions.", "The distance to the next band is the least at one k-point, among the states within 0.1 eV of the edge.", "The moments are held in their order, which a real crystal may have lost at 300 K. Another order, even of nearly the same energy, can halve or double a heavy mass.", "Values are capped at 50 mₑ. A heavier mass is only rough, and the interpolation's noise can make it far too light.", "Coordinates of k are in the reciprocal axes of the conventional cell.", "The remaining notes are on the crystal's structure and ground state.", "r²SCAN can choose the wrong magnetic order, or give one to a crystal that really has none."], "caution": "Some of these results are doubtful; see the notes after them.", "structure": {"cell": {"a": 6.195, "b": 7.284, "c": 7.545}, "sites": [["Mn", "2a", 0, 0, 0], ["C", "8h", 0.2459, 0.3488, 0.1503], ["N", "4g", 0.1812, 0.2807, 0], ["N", "8h", 0.2072, 0.899, 0.2084]], "relaxed_in": "r²SCAN", "starting_structure": "a measured one from the Crystallography Open Database"}, "values": {"electron_mass_mₑ": 3.0, "electron_masses_by_direction_mₑ": {"along c": 1.3, "along b": 9.1, "along a": 9.9}, "electron_density_of_states_mass_mₑ": 4.6, "effective_density_of_conduction_states_at_300_K_per_cm3": 2.5e+20, "conduction_bottom_at": "zone-boundary point k = (0.5, 0, 0)", "distance_to_the_next_conduction_band_of_its_spin_eV": 0.07, "hole_mass_mₑ": "over 50", "hole_masses_by_direction_mₑ": {"along c": 38, "along a": "over 50", "along b": "over 50"}, "hole_density_of_states_mass_mₑ": 25, "effective_density_of_valence_states_at_300_K_per_cm3": 3.2e+21, "valence_top_at": "zone-boundary point k = (0, 0.5, 0)", "distance_to_the_next_valence_band_of_its_spin_eV": 0.42}, "ground_state": {"method": "r²SCAN", "program": "dft", "energy_above_hull_meV_per_atom": 301, "magnetic_order": "antiferromagnetic"}, "notes_on_the_results": {"notes": ["The valence band comes within 0.02 eV of its top at the zone-boundary point k = (0.5, 0, 0) too.", "Holes, whose edge lies at the zone-boundary point k = (0, 0.5, 0): 38.3 mₑ along c, 830 along a and 2500 along b, with a harmonic mean of 110. Their band comes within 0.02 eV of that edge at the zone-boundary point k = (0.5, 0, 0), where the gap counts as direct. Their density-of-states mass, with all bands and valleys, is 25.1 mₑ. At the edge's own wavevector, the next band of its spin lies 0.49 eV lower. Among the states within 0.1 eV of the edge, that vertical distance falls to about 0.42 eV.", "HSE06 puts the conduction bottom at zone-boundary point k = (0, 0, 0.5), so the electrons' masses may differ from these.", "HSE06 puts the valence top at zone-boundary point k = (0, 0, 0.5), so the holes' masses may differ from these.", "The gap of these bands, 2.94 eV, is well under HSE06's, 4.91, so their edges may be other states than the real ones, or have other shapes.", "The remaining notes are on the crystal's structure and ground state.", "Without a U, the gap in r²SCAN of a compound with moments on an open d shell can be several times too narrow."]}, "run_times": {"this_property": ["r²SCAN single point with band energies, 6 runs (22 atoms, 120 k-points, spin-polarised): from 19 s (bands at 1 k-point) to 47 s (bands at 320 k-points) on 16 vCPUs (AMD EPYC), summing to 3.4 min.", "BoltzTraP2, band interpolation and Boltzmann transport (22 atoms, 10 bands, 560 irreducible k-points): 6 s on 4 vCPUs (AMD EPYC).", "Together these used 55 vCPU-minutes."]}}